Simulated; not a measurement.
{"formula": "RbC6HO4Cl2·2H2O", "space_group": "P2_1/c", "property": "spin–orbit splittings at the band edges", "method": {"name": "r²SCAN with spin–orbit coupling", "program": "dft", "known_error": "In our tests on 11 semiconductors with no atom heavier than tellurium, r²SCAN's split-off energies were typically 5% under the measured ones (in Carrier and Wei, arXiv:cond-mat/0403409), while its gaps are usually too narrow, and its spin splittings have had only one test against measurement (Sakano et al., arXiv:1205.3005)."}, "notes": ["The bands, and so the gap, were made self-consistent with spin–orbit coupling, with no atom moved.", "The crystal has an inversion, which with time reversal keeps every level twofold, so no band's spins are split.", "Coordinates of k are in the reciprocal axes of the conventional cell.", "The remaining notes are on the crystal's structure and ground state.", "The gap in r²SCAN+rVV10 is typically 20 to 30% too narrow, by our tests."], "caution": "The crystal's structure or ground state is in some doubt; see the notes after the results.", "values": {"r²SCAN_gap_without_the_coupling_eV": 1.29, "r²SCAN_gap_with_the_coupling_eV": 1.29, "valence_top_at": "near k = (0.33, 0, −0.08)", "conduction_bottom_at": "Γ", "valence_spin_splitting_meV": 0, "valence_spin_splitting_coefficient_α_eV_Å": 0, "conduction_spin_splitting_meV": 0, "conduction_spin_splitting_coefficient_α_eV_Å": 0}, "structure": {"cell": {"a": 9.117, "b": 6.693, "c": 17.188, "beta": 116.3}, "sites": [["Rb", "4e", 0.174, 0.04, 0.1434], ["H", "4e", 0.0608, 0.1271, 0.4418], ["H", "4e", 0.091, 0.6439, 0.0407], ["H", "4e", 0.2275, 0.5119, 0.1757], ["H", "4e", 0.3704, 0.0553, 0.7693], ["H", "4e", 0.5474, 0.5905, 0.8243], ["C", "4e", 0.2906, 0.6851, 0.4738], ["C", "4e", 0.2933, 0.7434, 0.8962], ["C", "4e", 0.4053, 0.2416, 0.9492], ["C", "4e", 0.4045, 0.1848, 0.5257], ["C", "4e", 0.4344, 0.6824, 0.8935], ["C", "4e", 0.4547, 0.6701, 0.5561], ["O", "4e", 0.0586, 0.6281, 0.0868], ["O", "4e", 0.1649, 0.6336, 0.4787], ["O", "4e", 0.2817, 0.1218, 0.5321], ["O", "4e", 0.3233, 0.0729, 0.7065], ["O", "4e", 0.4336, 0.6182, 0.8219], ["O", "4e", 0.4528, 0.595, 0.6219], ["Cl", "4e", 0.1115, 0.7374, 0.8026], ["Cl", "4e", 0.2217, 0.2381, 0.8568]], "relaxed_in": "r²SCAN+rVV10", "starting_structure": "a measured one from the Crystallography Open Database"}, "ground_state": {"method": "r²SCAN+rVV10", "program": "dft", "energy_above_hull_meV_per_atom": 229, "magnetic_order": "none"}, "notes_on_the_results": {"notes": ["Without the coupling, neither edge is a threefold level that lies clear of the other bands, so no split-off energy is given.", "The remaining notes are on the crystal's structure and ground state.", "Its volume ends 6% smaller than in the measured structure from which it began."]}, "run_times": {"this_property": ["r²SCAN single point, 2 runs (80 atoms): 11 s (12 k-points) and 19 s (50 k-points) on 16 vCPUs (AMD EPYC).", "r²SCAN single point with band energies, 3 runs (80 atoms, 12 k-points): from 26 s (bands at 36 k-points) to 33 s (bands at 55 k-points) on 16 vCPUs (AMD EPYC), summing to 87 s.", "r²SCAN+SOC single point with band energies (80 atoms, 12 k-points, with a search for the band edges over many further k-points): 2.2 min on 16 vCPUs (AMD EPYC).", "Together these used 66 vCPU-minutes."]}}